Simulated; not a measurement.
{"material": "amorphous SiO₂/largely crystalline HfO₂ with an oxide layer of 50% La and 50% Sr", "family": "dipole layers between amorphous silica and largely crystalline hafnia", "design": {"dopant": "La", "codopant": "Sr", "share": 50}, "added_cations_1e14_per_cm2": {"La": 3.63, "Sr": 3.63}, "method": "Learned potentials made this structure. NEP89 quenched the two films, and PET-MAD relaxed them, and then, with every mass set to 25 u, melted the middle of the stack at 5000 K, held it at 3200 K for 4.5 ps, cooled it to 1400 K in 9 ps and then to 100 K, and relaxed it. r²SCAN at 500 eV (PAW, Γ point, dipole correction) then relaxed it for up to 12 steps, towards 0.12 eV/Å. Atoms tagged 0 stayed where the potentials put them, and those tagged 2 moved as one body. The undoped stacks' and crystalline oxides' values were calculated beforehand in the DFT code, with the same PAW files. A threshold shift is the vacuum step of a blank, which is the same stack with a layer of HfO₂, less this stack's.", "check_against_measurements": "This method missed its check: for six elements, differences between mean shifts were 0.32 V off, where 0.25 was allowed and predicting no change gives 0.44. That supports a large change's direction, and not its size. The other quantities are unchecked. Measured with Sr alone, in other stacks: the most negative of five caps of unknown dose (Kirsch et al., Applied Physics Letters, 2008), whose shifts were 0.25 to 0.6 V in size (Sivasubramani et al., VLSI Symposium 2007).", "limits": "There is no silicon channel, gate metal or fixed charge, and the layer was put at the interface by hand. The potentials have no explicit long-range electrostatics. PET-MAD's energies favour large dipoles more than r²SCAN's do, so it probably exaggerates differences between layers. The slab's free faces can set its gap. The melt's height is fixed by an assumed volume for each oxide, which the added thickness mostly repeats.", "note": "This is one small glass. Its step scatters from glass to glass by 0.6 to 1.2 V, depending on the layer, so only the mean of many is a prediction. A state's shares are as the DFT code divides it among the atoms, and another division would give other shares.", "zero_of_the_shifts": "The blank only adds HfO₂ to HfO₂, which should shift nothing, yet its vacuum step lies 0.26 ± 0.05 V from that of the stack with no layer, for an unknown cause. So the zero of these shifts is unsure by about that much, and those from the blank were mostly more negative than the measured ones.", "threshold_shift_of_all_cells_V": {"mean": -0.976, "standard_error": 0.083, "cells": 127, "mean_from_the_stack_with_no_layer": -0.716}, "r2SCAN": {"vacuum_step_hafnia_less_silica_eV": 0.249, "slab_gap_eV": 3.819, "highest_filled_state_shares": {"Si": 0.0, "O": 0.93, "Hf": 0.04, "La": 0.0, "Sr": 0.02}, "lowest_empty_state_shares": {"Si": 0.2, "O": 0.7, "Hf": 0.0, "La": 0.03, "Sr": 0.06}, "threshold_shift_V": -2.09, "largest_force_left_eV_per_angstrom": 0.262, "dopants": {"La": {"effective_coordination_number": 4.23, "oxygen_bond_angstrom": 2.337, "share_of_its_oxygens_on_Si": 0.29, "share_of_its_oxygens_on_Hf": 0.64}, "Sr": {"effective_coordination_number": 4.92, "oxygen_bond_angstrom": 2.473, "share_of_its_oxygens_on_Si": 0.56, "share_of_its_oxygens_on_Hf": 0.31}}, "Si_O_Si_bridges": 44, "oxygens_on_one_Si": 8, "O_O_bonds": 0}, "structure_from_the_learned_potentials": {"cell_angstrom": [10.5, 10.5, 29.0], "elements": "Si O O O O Si Si O O O Si O Si O O Si Si O Si Si O O O O O O O Si O O Si O O O O O O O Si O Si Si O O Si O Si O O O O Si O O O O Si O O O Si O O Si O O Si O O Si Si Si O O O O Hf O O Hf Hf O O O O O Hf O O O O O Hf O O O Hf O O O O O O Hf O O Hf Hf Hf O O O O O Hf O O Hf Hf Hf O O Hf O O Hf O O O O Hf Hf O O Hf O Hf O Hf Hf O Hf Hf O La La La O O La O O O O Sr Sr O O Sr O Sr O", "tags": "111110100100100011010101010011010011110010011010100100100001111001011011112111211211121112121122212211112122121221111112222221212122112222122222111111111111111111", "positions_angstrom": [[8.564, 1.886, 12.524], [6.922, 7.053, 11.988], [3.363, 10.14, 11.002], [9.015, 8.828, 12.333], [7.727, 4.141, 10.076], [1.683, 9.349, 5.729], [9.142, 7.006, 9.366], [3.358, 4.165, 8.325], [4.925, 0.256, 5.487], [8.145, 8.205, 9.89], [9.61, 0.079, 5.914], [5.833, 0.377, 7.954], [4.859, 2.676, 10.641], [0.012, 7.313, 8.606], [5.95, 8.423, 5.157], [5.747, 9.278, 8.223], [7.732, 2.607, 9.763], [4.979, 4.208, 11.042], [7.364, 8.308, 6.001], [5.624, 0.889, 12.939], [2.105, 6.207, 7.573], [9.521, 0.802, 13.236], [8.967, 1.576, 5.735], [10.315, 9.179, 14.556], [4.511, 8.769, 7.278], [5.437, 8.887, 9.744], [7.072, 8.589, 7.585], [4.584, 9.181, 5.684], [5.776, 9.961, 12.148], [2.015, 3.265, 11.908], [1.116, 0.447, 8.034], [4.662, 1.877, 12.085], [8.209, 4.13, 6.426], [3.106, 8.949, 5.006], [8.602, 5.796, 14.002], [1.868, 8.054, 10.724], [6.205, 2.025, 9.994], [3.846, 0.436, 16.926], [8.014, 2.541, 6.658], [8.266, 6.064, 8.326], [8.306, 7.66, 11.492], [0.682, 6.831, 7.201], [0.907, 7.991, 6.123], [0.961, 10.001, 12.189], [4.728, 9.287, 11.134], [1.533, 2.036, 8.019], [10.104, 9.764, 13.113], [8.243, 2.182, 8.229], [1.517, 5.115, 10.002], [2.145, 10.183, 7.041], [6.48, 2.259, 6.25], [1.792, 9.678, 10.855], [10.131, 0.107, 7.471], [10.202, 5.732, 6.545], [7.056, 1.592, 13.145], [7.892, 6.78, 5.832], [8.597, 5.654, 6.776], [3.987, 2.076, 7.059], [8.492, 9.428, 5.594], [9.35, 6.487, 10.894], [1.532, 4.739, 11.635], [3.691, 6.471, 9.722], [8.612, 1.771, 10.913], [5.31, 1.259, 6.691], [0.48, 10.253, 5.035], [3.638, 2.116, 9.697], [3.064, 2.584, 8.257], [1.192, 10.37, 9.543], [4.25, 7.886, 11.848], [2.675, 5.5, 8.892], [3.046, 7.034, 11.149], [9.679, 4.66, 13.701], [5.784, 10.0, 18.361], [5.727, 2.241, 18.191], [2.039, 9.155, 22.18], [1.55, 1.57, 15.351], [8.955, 9.35, 19.316], [6.709, 9.211, 15.4], [9.037, 9.155, 22.179], [3.899, 9.243, 18.142], [1.967, 4.1, 19.546], [3.789, 8.829, 23.993], [2.1, 9.118, 19.108], [4.823, 0.673, 14.296], [0.015, 10.493, 20.36], [2.035, 1.182, 21.979], [9.811, 4.212, 17.016], [10.347, 7.763, 19.791], [3.611, 5.04, 20.388], [5.538, 3.903, 22.179], [7.211, 2.489, 20.194], [9.039, 3.907, 22.182], [5.837, 6.643, 19.863], [5.141, 6.09, 14.837], [3.788, 1.136, 23.933], [0.287, 6.388, 23.943], [3.79, 10.268, 22.462], [8.81, 3.373, 13.094], [7.288, 6.387, 23.938], [2.039, 3.907, 22.177], [5.778, 5.393, 18.245], [7.365, 10.317, 20.411], [3.881, 0.135, 20.253], [5.789, 0.962, 19.819], [0.291, 3.577, 23.992], [4.175, 7.67, 19.525], [5.538, 7.683, 23.569], [0.287, 10.27, 22.463], [7.012, 3.738, 18.574], [7.287, 3.577, 23.994], [3.631, 3.388, 15.808], [0.287, 8.831, 23.992], [9.036, 1.183, 21.982], [8.848, 0.908, 18.476], [2.587, 2.049, 17.014], [7.96, 3.376, 16.788], [3.91, 7.986, 16.61], [9.242, 1.98, 20.04], [9.14, 6.087, 19.674], [9.037, 7.683, 23.569], [9.039, 6.434, 21.985], [3.79, 6.387, 23.941], [5.538, 2.431, 23.568], [5.536, 1.182, 21.982], [0.288, 1.137, 23.935], [1.881, 0.784, 19.788], [7.286, 8.828, 23.993], [10.418, 4.233, 15.075], [5.536, 6.43, 21.985], [3.054, 2.44, 19.071], [9.038, 2.432, 23.568], [2.037, 7.684, 23.572], [7.598, 7.622, 19.568], [7.297, 5.178, 20.326], [0.288, 5.022, 22.47], [5.539, 9.153, 22.177], [3.789, 5.021, 22.467], [7.289, 1.136, 23.939], [1.886, 7.26, 19.889], [7.289, 5.019, 22.467], [2.037, 6.434, 21.988], [2.038, 2.432, 23.564], [7.289, 10.27, 22.465], [3.788, 3.578, 23.992], [2.822, 2.384, 13.825], [4.968, 8.285, 14.527], [6.181, 0.752, 16.4], [9.296, 6.005, 17.614], [0.243, 5.046, 12.54], [3.943, 5.562, 16.745], [0.688, 2.547, 20.156], [9.148, 9.029, 17.471], [1.199, 3.675, 17.604], [2.106, 6.006, 18.435], [6.2, 5.871, 9.83], [8.653, 7.652, 15.655], [1.272, 0.823, 17.935], [2.623, 5.891, 12.17], [10.153, 0.376, 16.317], [9.107, 3.87, 19.044], [6.503, 4.922, 13.19], [0.447, 5.314, 20.379]]}, "structure_after_r2SCAN": {"cell_angstrom": [10.5, 10.5, 29.0], "elements": "Si O O O O Si Si O O O Si O Si O O Si Si O Si Si O O O O O O O Si O O Si O O O O O O O Si O Si Si O O Si O Si O O O O Si O O O O Si O O O Si O O Si O O Si O O Si Si Si O O O O Hf O O Hf Hf O O O O O Hf O O O O O Hf O O O Hf O O O O O O Hf O O Hf Hf Hf O O O O O Hf O O Hf Hf Hf O O Hf O O Hf O O O O Hf Hf O O Hf O Hf O Hf Hf O Hf Hf O La La La O O La O O O O Sr Sr O O Sr O Sr O", "tags": "111110100100100011010101010011010011110010011010100100100001111001011011112111211211121112121122212211112122121221111112222221212122112222122222111111111111111111", "positions_angstrom": [[8.792, 1.688, 12.411], [7.109, 6.87, 12.169], [3.466, 10.133, 10.971], [9.296, 8.514, 12.38], [7.777, 4.022, 10.222], [1.683, 9.349, 5.729], [9.164, 6.949, 9.376], [3.358, 4.165, 8.325], [4.925, 0.256, 5.487], [8.184, 8.112, 9.997], [9.61, 0.079, 5.914], [5.833, 0.377, 7.954], [4.876, 2.583, 10.687], [0.012, 7.313, 8.606], [5.95, 8.423, 5.157], [5.747, 9.278, 8.223], [7.775, 2.503, 9.801], [5.011, 4.123, 11.026], [7.364, 8.308, 6.001], [5.836, 0.884, 12.929], [2.105, 6.207, 7.573], [9.458, 0.467, 13.212], [8.967, 1.576, 5.735], [10.7, 8.96, 14.505], [4.511, 8.769, 7.278], [5.493, 8.844, 9.728], [7.072, 8.589, 7.585], [4.584, 9.181, 5.684], [5.952, 9.997, 12.035], [2.114, 3.252, 11.887], [1.116, 0.447, 8.034], [4.709, 1.82, 12.18], [8.209, 4.13, 6.426], [3.106, 8.949, 5.006], [8.985, 5.22, 14.352], [1.988, 8.045, 10.705], [6.246, 1.927, 10.058], [4.773, -0.152, 16.927], [8.014, 2.541, 6.658], [8.266, 6.064, 8.326], [8.444, 7.476, 11.551], [0.682, 6.831, 7.201], [0.907, 7.991, 6.123], [1.05, 9.987, 12.14], [4.834, 9.302, 11.127], [1.533, 2.036, 8.019], [10.296, 9.56, 13.116], [8.243, 2.182, 8.229], [1.537, 5.129, 10.0], [2.145, 10.183, 7.041], [6.48, 2.259, 6.25], [1.898, 9.671, 10.83], [10.131, 0.107, 7.471], [10.202, 5.732, 6.545], [7.218, 1.756, 12.911], [7.892, 6.78, 5.832], [8.597, 5.654, 6.776], [3.987, 2.076, 7.059], [8.492, 9.428, 5.594], [9.386, 6.29, 10.838], [1.662, 4.73, 11.617], [3.752, 6.45, 9.681], [8.767, 1.598, 10.792], [5.31, 1.259, 6.691], [0.48, 10.253, 5.035], [3.677, 2.077, 9.679], [3.064, 2.584, 8.257], [1.258, 10.341, 9.52], [4.398, 7.874, 11.82], [2.675, 5.5, 8.892], [3.173, 7.037, 11.129], [10.146, 4.313, 13.753], [6.823, 9.438, 18.269], [6.714, 1.665, 18.18], [3.076, 8.507, 22.149], [2.314, 1.178, 15.315], [9.995, 8.742, 19.343], [7.411, 8.738, 15.268], [10.075, 8.507, 22.148], [4.937, 8.673, 18.151], [2.967, 3.487, 19.49], [4.826, 8.181, 23.962], [3.136, 8.51, 19.113], [5.416, 0.509, 14.394], [1.066, 9.864, 20.346], [3.072, 0.535, 21.948], [10.748, 3.648, 16.964], [11.38, 7.135, 19.776], [4.622, 4.405, 20.333], [6.575, 3.256, 22.148], [8.24, 1.876, 20.178], [10.076, 3.259, 22.151], [6.896, 6.022, 19.846], [5.631, 5.633, 14.638], [4.825, 0.488, 23.902], [1.324, 5.74, 23.912], [4.827, 9.62, 22.431], [9.392, 3.064, 12.973], [8.326, 5.739, 23.907], [3.077, 3.259, 22.146], [6.884, 4.82, 18.191], [8.368, 9.653, 20.389], [4.933, -0.476, 20.182], [6.844, 0.343, 19.777], [1.328, 2.929, 23.961], [5.23, 7.006, 19.41], [6.575, 7.035, 23.538], [1.324, 9.622, 22.432], [8.027, 3.119, 18.556], [8.324, 2.929, 23.963], [4.368, 3.016, 15.89], [1.325, 8.183, 23.961], [10.073, 0.535, 21.951], [9.861, 0.302, 18.548], [3.519, 1.435, 16.947], [8.986, 2.665, 16.768], [4.843, 7.479, 16.579], [10.279, 1.412, 20.058], [10.168, 5.465, 19.659], [10.075, 7.035, 23.538], [10.077, 5.786, 21.954], [4.827, 5.739, 23.91], [6.575, 1.784, 23.537], [6.573, 0.534, 21.951], [1.325, 0.489, 23.904], [2.903, 0.175, 19.746], [8.324, 8.18, 23.962], [11.206, 3.782, 14.879], [6.573, 5.782, 21.954], [4.023, 1.839, 18.967], [10.076, 1.784, 23.537], [3.074, 7.036, 23.541], [8.638, 7.0, 19.567], [8.323, 4.541, 20.301], [1.326, 4.374, 22.438], [6.576, 8.506, 22.146], [4.826, 4.373, 22.436], [8.326, 0.488, 23.908], [2.907, 6.649, 19.871], [8.326, 4.371, 22.436], [3.074, 5.786, 21.957], [3.076, 1.784, 23.534], [8.327, 9.622, 22.434], [4.825, 2.93, 23.961], [3.001, 2.713, 13.983], [5.619, 7.847, 14.396], [7.02, 0.274, 16.279], [10.242, 5.417, 17.588], [0.425, 5.122, 12.57], [4.938, 5.127, 16.822], [1.726, 1.937, 20.155], [10.158, 8.448, 17.491], [2.062, 3.063, 17.567], [3.076, 5.407, 18.391], [6.236, 5.792, 9.948], [9.317, 7.215, 15.754], [2.24, 0.219, 17.904], [2.788, 5.864, 12.122], [10.991, -0.092, 16.417], [10.12, 3.275, 18.996], [7.017, 4.506, 13.087], [1.463, 4.681, 20.354]]}, "run_times": ["melt and quench of 2 cells with the learned potential PET-MAD, 64 runs (162 atoms): 2,197 to 5,242 s each on 4 vCPUs (AMD EPYC, Intel Xeon).", "r²SCAN relaxation, 128 runs (162 atoms): 117 to 1,333 s each on 16 vCPUs (AMD EPYC, Intel Xeon).", "HSE06 single point, 4 runs (162 atoms): 443 to 691 s each on 16 vCPUs (AMD EPYC)."]}